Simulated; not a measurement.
{"formula": "Au4GaAl", "space_group": "P2_1/c", "property": "electric field gradients and quadrupole couplings", "method": {"name": "r²SCAN", "program": "dft", "known_error": "These runs use's own PAW data, which differ from the ground state's."}, "notes": ["The gradients are for atoms at rest. Vzz is the tensor's principal value of largest size. A coupling is the size of eQVzz/h, for the isotope's tabulated quadrupole moment Q (Stone, IAEA, INDC(NDS)-0833, 2021). A site's number counts its element's sites in the structure's order.", "Spin–orbit coupling is left out, which can move the gradients at and beside Au. In our tests it moved some heavy elements' by next to nothing, and Bi's in Bi₂Se₃ by over half."], "caution": "Some of these results are doubtful; see the notes after them.", "values": {"sites": {"Au1": {"Vzz_1e21_V_per_m2": -12.8, "asymmetry": 0.93, "Vzz_axis": "at 22° to its shortest bond (to Ga)", "isotope": "197Au", "quadrupole_coupling_size_MHz": 169, "highest_NQR_line_MHz": 95.9}, "Au2": {"Vzz_1e21_V_per_m2": -13.0, "asymmetry": 0.98, "isotope": "197Au", "quadrupole_coupling_size_MHz": 172, "highest_NQR_line_MHz": 98.6}, "Ga": {"Vzz_1e21_V_per_m2": -9.47, "asymmetry": 0.68, "isotope": "69Ga", "quadrupole_coupling_size_MHz": 39.2, "highest_NQR_line_MHz": 21.0}, "Al": {"Vzz_1e21_V_per_m2": 2.76, "asymmetry": 0.79, "isotope": "27Al", "quadrupole_coupling_size_MHz": 9.8, "highest_NQR_line_MHz": 2.68}}}, "structure": {"cell": {"a": 6.232, "b": 7.36, "c": 4.822, "beta": 107.69}, "sites": [["Au", "4e", 0.1576, 0.1539, 0.621], ["Au", "4e", 0.3523, 0.6547, 0.9105], ["Ga", "2a", 0, 0, 0], ["Al", "2b", 0.5, 0, 0]], "relaxed_in": "r²SCAN", "starting_structure": "a calculated one from the Alexandria database"}, "ground_state": {"method": "r²SCAN", "program": "dft", "energy_above_hull_meV_per_atom": 65, "magnetic_order": "none"}, "notes_on_the_results": {"notes": ["By Löwdin's projections in the DFT code, Au1's d orbitals hold 9.67 electrons, and dxy + dx²−y² − (dxz + dyz)/2 − dz² is +0.04, with z along the axis of Vzz; Au2's d orbitals hold 9.67 electrons, and dxy + dx²−y² − (dxz + dyz)/2 − dz² is +0.04, with z along the axis of Vzz. These counts move charge from anions to cations, so they compare only between sites with like neighbours, and to about 0.03 electron. A positive imbalance makes Vzz more positive, but uneven p orbitals, which aren't counted, often outweigh it.", "The gradient at Au1 and Au2 is less sure than the known error says. Those of linear gold(I) were 11 to 38% too small, and those of square-planar gold(III) up to 1.9 mm/s off, most of all where the measured one is near zero.", "At Ga and Al, a coarser mesh of k-points may change the gradient by up to a quarter, or by 0.04 × 10²¹ V/m² where it is small.", "Where the asymmetry is near 1, Vzz's sign and axis say little."]}, "run_times": {"this_property": ["r²SCAN single point with electric field gradients (12 atoms, 924 k-points): 40 s on 16 vCPUs (Intel Xeon).", "r²SCAN single point with electric field gradients on a coarser k-mesh as a check (12 atoms, 432 k-points): 60 s on 4 vCPUs (Intel Xeon).", "r²SCAN single point (12 atoms, 440 k-points): 32 s on 16 vCPUs (Intel Xeon).", "Together these used 23 vCPU-minutes."]}}